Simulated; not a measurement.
{"material": "A free film of wurtzite (P6₃mc) AlN with (10-10) faces, 6 layers of cations thick, in a 3×2 cell, at its crystal's own lattice, bare, doped with 1 × (1 Ga for Al) in the cell", "series": ["A free film of wurtzite (P6₃mc) AlN with (10-10) faces, 6 layers of cations thick, in a 3×2 cell, at its crystal's own lattice, bare, doped with 1 × (a dopant's neutral group) in the cell. What changes is the dopant."], "method": "Plane-wave PAW DFT in VASP 6.6.1, with static nuclei and a 600 eV cutoff, on a neutral periodic film of Al71GaN72 with 14 Å of vacuum and a dipole correction. It was cut from the crystal's r²SCAN+rVV10 structure (indexed on a cell of 3.102, 3.102 and 4.970 Å at 90.0°, 90.0° and 120.0°), with a face of 9.305 × 9.939 Å at 90.0°. Energies are on a 2×1 k-mesh that is shifted off Γ. Levels are on a 2×2 one with Γ, which can miss a band's edge, and so are HSE06's energies, as differences from r²SCAN+rVV10's. One-shot HSE06 is HSE06's energy and levels on r²SCAN+rVV10's orbitals, without self-consistency. There is no vibrational energy, substrate or electrode. The cell has 72 cation sites, 12 in each layer, so the dopants aren't dilute. At each depth the learned potential PET-MAD, with an electrostatic term of ours, searched their sites and surroundings, from the undoped film's r²SCAN+rVV10 structure. The dopants stay in the named layers of cations, or for an anion beside them, and anything that only balances their charge may lie about a layer further. The middle is only 2 layers under a face's, so it isn't the bulk. It is both central layers, which dopants may share, so the sign of the vacuum's step there can depend on which the search took. r²SCAN+rVV10 relaxed the lowest few, with every atom free and steps from PET-MAD, and the other functionals' values are single points on the lowest that keeps the phase, or failing that the lowest. For the solution energy the undoped film takes up 1 cation of wurtzite GaN and gives off 1 cation of wurtzite AlN. By our own mark, a doped film keeps its phase if the bonds of the half of its cations that lie furthest from the dopants are, as vectors, within 0.16 Å of the undoped film's on average.", "known_errors": ["r²SCAN+rVV10's segregation energies, against 4 estimated from annealed surfaces (Y in ZrO2 and Al2O3, Ca in MgO and Mg in Al2O3): 143% off on average (our mark is 50%), and 3 are too large in size; 4 of 4 have the right sign. This missed our marks. Their trends across dopants, and the solution energies, are unchecked.", "The crystals' ionisation energies in HSE06, one-shot or self-consistent, against 9 from photoemission on oxides and GaN: 7% off on average (our mark is 10%), and 3 are too large in size; the changes between them are 71% off (mark 50%), and 24 of 27 go the right way. This missed our marks.", "A search with twice the effort, from another seed, found a lower form, by over 0.05 eV a cell, in 3 of 35 of the dopants' depths that keep their phase. The largest gain was 1.05 eV a cell, or 70% of their mean solution energy.", "In PBEsol, Quantum ESPRESSO's energies for each area differ from VASP's by 1.1% on average, in 82 of our bare films.", "On average over the 39 of our bare AlN films that had both, one-shot HSE06 differs from self-consistent HSE06 by 0.2% in the energy for each area, +0.12 eV (+1.9%) in the ionisation energy and +0.01 eV (+0.3%) in the gap.", "A dopant's own empty level may be further off. One-shot gaps are wider than self-consistent ones by 10% in TiO2, 32% in CeO2, and within 5% of them in our other compounds that had both.", "A doped film often has several nearly tied forms, and which is lowest can change the vacuum's step by 1 eV, or as much as its whole size."], "thickness_at_the_crystal's_density_nm": 1.61, "segregation_energy_eV_per_Ga": {"about": "The film's energy with the dopants there, over that with them in its middle.", "in the top layer": {"r²SCAN+rVV10": -0.337, "r²SCAN": -0.361, "PBEsol": -0.37, "LDA": -0.329, "one-shot HSE06": -0.361, "methods_agree_on_the_sign": "yes"}, "in the second layer": {"r²SCAN+rVV10": -0.037, "r²SCAN": -0.039, "PBEsol": -0.027, "LDA": -0.027, "one-shot HSE06": -0.03, "methods_agree_on_the_sign": "too close to tell"}}, "about_the_edges": "Against the vacuum beside each face. The film's own edges are its last filled and first empty levels, wherever in the film they lie.", "the_undoped_film's_own_edges_eV": {"r²SCAN+rVV10": {"top": {"ionisation_energy": 5.85, "electron_affinity": 2.64}, "bottom": {"ionisation_energy": 5.85, "electron_affinity": 2.64}, "gap": 3.21}, "one-shot HSE06": {"top": {"ionisation_energy": 6.46, "electron_affinity": 2.48}, "bottom": {"ionisation_energy": 6.46, "electron_affinity": 2.48}, "gap": 3.97}}, "about_the_sites": "Coordinations are Hoppe's effective ones, with their weighted bond lengths, and charges are Bader's.", "with_the_dopants": {"in the top layer": {"search": "PET-MAD relaxed 178 starts, of which 0 left the phase, and r²SCAN+rVV10 relaxed 1. Of PET-MAD's starts, 4 came from the forms that like dopants or hosts take.", "r²SCAN+rVV10_change_in_the_bonds_far_from_them_A": 0.0, "that_change_in_each_layer_from_the_top_A": [0.02, 0.0, 0.0, 0.0, 0.0, 0.0], "solution_energy_eV_per_Ga": {"r²SCAN+rVV10": -0.295, "r²SCAN": -0.316, "PBEsol": -0.314, "LDA": -0.304, "one-shot HSE06": -0.319, "methods_agree_on_the_sign": "yes"}, "change_from_the_undoped_film_in_the_top's_vacuum_over_the_bottom's_eV": {"r²SCAN+rVV10": 0.04, "r²SCAN": 0.04, "PBEsol": 0.04, "LDA": 0.04}, "the_film's_own_edges_eV": {"r²SCAN+rVV10": {"top": {"ionisation_energy": 5.87, "electron_affinity": 2.75}, "bottom": {"ionisation_energy": 5.83, "electron_affinity": 2.7}, "gap": 3.12}, "one-shot HSE06": {"top": {"ionisation_energy": 6.47, "electron_affinity": 2.54}, "bottom": {"ionisation_energy": 6.43, "electron_affinity": 2.5}, "gap": 3.93}}, "r²SCAN+rVV10_sites": [{"what": "Ga", "depth_under_the_top_layer_A": -0.31, "coordination": 3.0, "bond_A": 1.863, "bader_charge_e": 1.5}]}, "in the second layer": {"search": "PET-MAD relaxed 177 starts, of which 0 left the phase, and r²SCAN+rVV10 relaxed 1. Of PET-MAD's starts, 3 came from the forms that like dopants or hosts take.", "r²SCAN+rVV10_change_in_the_bonds_far_from_them_A": 0.0, "that_change_in_each_layer_from_the_top_A": [0.01, 0.02, 0.0, 0.0, 0.0, 0.0], "solution_energy_eV_per_Ga": {"r²SCAN+rVV10": 0.005, "r²SCAN": 0.007, "PBEsol": 0.028, "LDA": -0.002, "one-shot HSE06": 0.012, "methods_agree_on_the_sign": "too close to tell"}, "change_from_the_undoped_film_in_the_top's_vacuum_over_the_bottom's_eV": {"r²SCAN+rVV10": 0.0, "r²SCAN": 0.0, "PBEsol": 0.0, "LDA": 0.0}, "the_film's_own_edges_eV": {"r²SCAN+rVV10": {"top": {"ionisation_energy": 5.84, "electron_affinity": 2.65}, "bottom": {"ionisation_energy": 5.84, "electron_affinity": 2.65}, "gap": 3.19}, "one-shot HSE06": {"top": {"ionisation_energy": 6.45, "electron_affinity": 2.5}, "bottom": {"ionisation_energy": 6.44, "electron_affinity": 2.49}, "gap": 3.95}}, "r²SCAN+rVV10_sites": [{"what": "Ga", "depth_under_the_top_layer_A": 2.2, "coordination": 4.0, "bond_A": 1.947, "bader_charge_e": 1.59}]}, "in the middle": {"search": "PET-MAD relaxed 176 starts, of which 0 left the phase, and r²SCAN+rVV10 relaxed 1. Of PET-MAD's starts, 2 came from the forms that like dopants or hosts take.", "r²SCAN+rVV10_change_in_the_bonds_far_from_them_A": 0.0, "that_change_in_each_layer_from_the_top_A": [0.0, 0.01, 0.02, 0.01, 0.0, 0.0], "solution_energy_eV_per_Ga": {"r²SCAN+rVV10": 0.042, "r²SCAN": 0.046, "PBEsol": 0.056, "LDA": 0.025, "one-shot HSE06": 0.042, "methods_agree_on_the_sign": "too close to tell"}, "change_from_the_undoped_film_in_the_top's_vacuum_over_the_bottom's_eV": {"r²SCAN+rVV10": 0.0, "r²SCAN": 0.0, "PBEsol": 0.0, "LDA": 0.0}, "the_film's_own_edges_eV": {"r²SCAN+rVV10": {"top": {"ionisation_energy": 5.85, "electron_affinity": 2.64}, "bottom": {"ionisation_energy": 5.85, "electron_affinity": 2.64}, "gap": 3.2}, "one-shot HSE06": {"top": {"ionisation_energy": 6.45, "electron_affinity": 2.49}, "bottom": {"ionisation_energy": 6.45, "electron_affinity": 2.49}, "gap": 3.97}}, "r²SCAN+rVV10_sites": [{"what": "Ga", "depth_under_the_top_layer_A": 4.85, "coordination": 4.0, "bond_A": 1.943, "bader_charge_e": 1.61}]}}, "r²SCAN+rVV10_structure_with_the_dopants_in_the_top_layer": {"cell_A": [[9.305, 0.0, 0.0], [0.0, 9.939, 0.0], [0.0, 0.0, 28.3]], "fractional_positions": {"N": "0.9999 0.9457 0.7519; 0.3334 0.9366 0.7512; 0.6664 0.9366 0.7512; 0.3334 0.4364 0.7511; 0.6664 0.4364 0.7511; 0.9999 0.4352 0.7508; 0.4999 0.6859 0.7212; 0.4999 0.1858 0.7211; 0.8325 0.1866 0.7208; 0.1673 0.1866 0.7208; 0.1696 0.6846 0.7208; 0.8302 0.6846 0.7207; 0.1665 0.9387 0.6578; 0.8333 0.9387 0.6578; 0.4999 0.9388 0.6577; 0.4999 0.4389 0.6576; 0.1666 0.4389 0.6575; 0.8332 0.4389 0.6575; 0.9999 0.6885 0.6260; 0.9999 0.1884 0.6259; 0.6664 0.6885 0.6259; 0.3334 0.6885 0.6259; 0.6665 0.1883 0.6259; 0.3333 0.1883 0.6259; 0.9999 0.9388 0.5629; 0.3332 0.9388 0.5628; 0.6666 0.9388 0.5628; 0.9999 0.4389 0.5628; 0.6665 0.4389 0.5627; 0.3333 0.4389 0.5627; 0.8333 0.6888 0.5311; 0.1666 0.6888 0.5311; 0.8333 0.1888 0.5311; 0.1666 0.1888 0.5311; 0.4999 0.1888 0.5311; 0.4999 0.6888 0.5311; 0.8333 0.9387 0.4679; 0.1666 0.9387 0.4679; 0.5000 0.9387 0.4679; 0.8333 0.4387 0.4679; 0.1666 0.4387 0.4679; 0.5000 0.4387 0.4679; 0.3333 0.6888 0.4362; 0.6666 0.6888 0.4362; 0.6666 0.1888 0.4362; 0.3333 0.1888 0.4362; 0.0000 0.6887 0.4362; 0.0000 0.1887 0.4362; 0.3334 0.9383 0.3730; 0.6667 0.9383 0.3730; 0.0000 0.9382 0.3730; 0.6667 0.4383 0.3730; 0.0000 0.4382 0.3730; 0.3334 0.4383 0.3730; 0.5000 0.6887 0.3414; 0.5000 0.1887 0.3414; 0.8333 0.6886 0.3414; 0.8333 0.1886 0.3414; 0.1667 0.6886 0.3414; 0.1667 0.1886 0.3414; 0.8333 0.9357 0.2779; 0.1667 0.9357 0.2779; 0.5000 0.9357 0.2779; 0.8333 0.4357 0.2779; 0.1667 0.4357 0.2779; 0.5000 0.4357 0.2779; 0.3334 0.6862 0.2481; 0.0000 0.6862 0.2481; 0.6667 0.1862 0.2481; 0.3334 0.1862 0.2481; 0.6667 0.6862 0.2481; 0.0000 0.1862 0.2481", "Ga": "0.9999 0.7643 0.7449", "Al": "0.6658 0.7606 0.7440; 0.3340 0.7606 0.7440; 0.6662 0.2607 0.7437; 0.3336 0.2607 0.7437; 0.9999 0.2593 0.7437; 0.1664 0.4943 0.7240; 0.8334 0.4943 0.7240; 0.4999 0.4951 0.7239; 0.4999 0.9951 0.7239; 0.8315 0.9966 0.7236; 0.1684 0.9966 0.7236; 0.4999 0.7491 0.6563; 0.1666 0.7489 0.6563; 0.8331 0.7489 0.6563; 0.4999 0.2492 0.6563; 0.8331 0.2496 0.6561; 0.1667 0.2496 0.6561; 0.9999 0.9970 0.6266; 0.9999 0.4971 0.6265; 0.3333 0.9969 0.6265; 0.6666 0.9969 0.6265; 0.6665 0.4971 0.6265; 0.3333 0.4971 0.6265; 0.9999 0.7482 0.5625; 0.9999 0.2483 0.5625; 0.6665 0.7482 0.5625; 0.3333 0.7482 0.5625; 0.6665 0.2482 0.5625; 0.3333 0.2483 0.5625; 0.8333 0.9979 0.5313; 0.1666 0.9979 0.5313; 0.4999 0.9980 0.5313; 0.8333 0.4979 0.5313; 0.1666 0.4979 0.5313; 0.4999 0.4980 0.5312; 0.8333 0.7478 0.4677; 0.1666 0.7478 0.4677; 0.8333 0.2478 0.4677; 0.1666 0.2479 0.4677; 0.5000 0.2479 0.4677; 0.5000 0.7479 0.4677; 0.3333 0.9982 0.4365; 0.6666 0.9981 0.4365; 0.0000 0.9982 0.4365; 0.6666 0.4981 0.4365; 0.0000 0.4982 0.4365; 0.3333 0.4982 0.4365; 0.3333 0.7468 0.3725; 0.6667 0.7468 0.3725; 0.3333 0.2469 0.3725; 0.6667 0.2468 0.3725; 0.0000 0.7468 0.3725; 0.0000 0.2468 0.3725; 0.1667 0.9990 0.3427; 0.8333 0.9990 0.3427; 0.5000 0.9991 0.3427; 0.1667 0.4990 0.3427; 0.8333 0.4990 0.3427; 0.5000 0.4991 0.3427; 0.5000 0.7448 0.2752; 0.5000 0.2448 0.2752; 0.8334 0.2447 0.2752; 0.8333 0.7447 0.2752; 0.1667 0.7447 0.2752; 0.1667 0.2447 0.2752; 0.0000 0.0102 0.2553; 0.0000 0.5102 0.2553; 0.6667 0.0102 0.2553; 0.6667 0.5102 0.2553; 0.3334 0.0102 0.2553; 0.3334 0.5102 0.2553"}}, "run_times": ["a crystal's r²SCAN+rVV10 relaxation in VASP, with steps from PET-MAD, 2 runs (4 atoms): 162 to 240 s each on 8 vCPUs (AMD EPYC, Intel Xeon).", "a search of the faces with the learned potential PET-MAD, 4 runs (24 to 144 atoms): 116 to 575 s each on 16 vCPUs (AMD EPYC, Intel Xeon).", "a film's r²SCAN+rVV10 relaxation in VASP, with steps from PET-MAD (24 atoms): 207 s on 16 vCPUs (AMD EPYC).", "a film's r²SCAN+rVV10 relaxation in VASP, with steps from PET-MAD, 4 runs (144 atoms): 862 to 1,345 s each on 32 vCPUs (AMD EPYC, Intel Xeon).", "a search of the dopants' sites with the learned potential PET-MAD, 6 runs (144 atoms): 180 to 252 s each on 32 vCPUs (AMD EPYC, Intel Xeon).", "a search of the dopants' sites with the learned potential PET-MAD, 3 runs (144 atoms): 53 to 69 s each on 8 vCPUs (AMD EPYC, Intel Xeon).", "a film's single points in VASP, in r²SCAN+rVV10, r²SCAN, PBEsol and the LDA, with Bader's charges by critic2, 4 runs (144 atoms): 1,976 to 2,708 s each on 32 vCPUs (AMD EPYC, Intel Xeon).", "a film's one-shot HSE06 single point in VASP, after one in r²SCAN+rVV10, 4 runs (144 atoms): 2,187 to 2,745 s each on 32 vCPUs (AMD EPYC, Intel Xeon).", "a crystal's single points in VASP, in r²SCAN+rVV10, r²SCAN, PBEsol and the LDA, with Bader's charges by critic2 (24 atoms): 272 s on 16 vCPUs (AMD EPYC).", "a crystal's one-shot HSE06 single point in VASP, after one in r²SCAN+rVV10 (24 atoms): 249 s on 16 vCPUs (Intel Xeon).", "a crystal's single points in VASP, in r²SCAN+rVV10, r²SCAN, PBEsol and the LDA, with Bader's charges by critic2, 2 runs (4 atoms): 139 to 229 s each on 8 vCPUs (AMD EPYC, Intel Xeon).", "a crystal's one-shot HSE06 single point in VASP, after one in r²SCAN+rVV10, 2 runs (4 atoms): 73 to 108 s each on 8 vCPUs (AMD EPYC, Intel Xeon)."]}